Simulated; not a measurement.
{"formula": "Cu2ZnSiS4", "space_group": "Pc", "property": "self-trapping of a carrier as a small polaron", "of": {"carrier": "hole"}, "method": {"name": "r²SCAN supercell at one k-point, searched from several distortions in PBEsol, with the carrier's self-interaction avoided by taking its energy from an orbital of the distorted, neutral cell and its forces from a run with a twentieth of it", "program": "VASP 6.6.1, with our DFT code for the permittivities", "known_error": "In 34 cases in oxides and halides, of which only three were free holes, it agreed with measurement on whether a carrier traps itself."}, "notes": ["Only a few of the crystal's bonds and sites were distorted, so a trap elsewhere isn't ruled out.", "The remaining notes are on the crystal's structure and ground state.", "r²SCAN puts Cu's and Ag's filled d levels too high, so such a compound's gap is typically 0.6 to 1.1 eV too narrow, and can close."], "values": {"trapping_energy_eV": 0.0}, "structure": {"cell": {"a": 6.112, "b": 6.368, "c": 9.575, "beta": 129.64}, "sites": [["Cu", "2a", 0, 0.1542, 0], ["Cu", "2a", 0.2458, 0.329, 0.7508], ["Zn", "2a", 0.747, 0.3254, 0.2467], ["Si", "2a", 0.5033, 0.1732, 0.499], ["S", "2a", 0.1566, 0.175, 0.5034], ["S", "2a", 0.3762, 0.3297, 0.2586], ["S", "2a", 0.6209, 0.1424, 0.9947], ["S", "2a", 0.8625, 0.3263, 0.7397]], "relaxed_in": "r²SCAN", "starting_structure": "a calculated one from the Materials Project"}, "ground_state": {"method": "r²SCAN", "program": "our DFT code", "energy_above_hull_meV_per_atom": 0, "magnetic_order": "none"}, "notes_on_the_results": {"notes": ["The supercell has 64 atoms, and its images lie 11.5 Å apart. In that cell, at one mean-value k-point, away from Γ, VASP relaxed seven starting distortions with PBEsol, in which none bound the hole, and then the likeliest of them with r²SCAN. In r²SCAN, at that k-point, the undistorted cell's highest filled orbital is 69% on Cu and 29% on S, counting only what lies within spheres about the atoms.", "No self-trapped hole was found. From the likeliest starting structure it spread too far to count as localised in both functionals, even when the forces that it exerts on the atoms were artificially increased. So the trapping energy is given as 0. A large polaron, wider than the cell, isn't ruled out.", "A starting distortion around a single atom was calculated for Cu and S, and for no other element. A lower state may have been missed, since the starting structures covered two of the four sites of S."]}, "run_times": {"this_property": ["Our DFT code, r²SCAN single point (16 atoms, 36 k-points): 18 s on 4 vCPUs (Intel Xeon Platinum 8488C).", "Our DFT code, r²SCAN DFPT Γ-point phonons, permittivity and Born charges with their ground state (16 atoms, 54 k-points, further k-points of its own for the field's response): 7.7 min on 4 vCPUs (Intel Xeon Platinum 8259CL)."]}}